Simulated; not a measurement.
{"material": "amorphous Al₄₆Pb₂₃Ge₁₆Zr₁₅ oxide", "nominal_atomic_percent": {"Al": 18.11, "Ge": 6.3, "O": 60.63, "Pb": 9.06, "Zr": 5.91}, "how_its_cells_were_made": "The learned potential PET-MAD-S 1.6 cooled 6 melts of about 100 atoms (starting temperature 3300 to 3700 K) at 72 to 82 K/ps, with its pressure corrected to DFT's, to 45% of their starting temperature, and then to 300 K in a few ps. VASP, in r²SCAN+rVV10 without spin, then relaxed each glass's atoms and volume at 0 K. Springs kept the hot anions from pairing. So fast a quench leaves more disorder than a real glass has, and the composition may really crystallise or unmix.", "cell": "Number 4 of 6. One cell's values scatter about the glass's.", "atoms_in_the_cell": {"Al": 18, "Ge": 6, "O": 60, "Pb": 9, "Zr": 6}, "structure": {"method": "A learned potential's quench, last relaxed in r²SCAN+rVV10 by our DFT code.", "cubic_cell_side_angstrom": 11.145, "positions_angstrom": {"Al": [[5.99, 8.67, 0.42], [3.36, 9.78, 1.06], [2.41, 4.83, 9.92], [3.81, 8.36, 6.07], [2.89, 6.78, 3.51], [4.62, 6.02, 0.86], [0.54, 1.21, 4.23], [2.52, 2.53, 5.51], [7.71, 6.91, 10.42], [8.61, 1.81, 5.44], [5.56, 9.35, 3.41], [1.22, 4.04, 2.84], [8.56, 10.6, 7.94], [0.97, 7.27, 6.29], [4.11, 3.34, 1.3], [7.27, 4.6, 1.31], [8.08, 7.52, 2.34], [0.21, 7.16, 3.14]], "Ge": [[7.31, 5.99, 7.38], [4.91, 0.78, 10.48], [0.84, 2.43, 8.5], [1.2, 7.57, 11.12], [10.37, 8.11, 8.87], [8.67, 3.38, 8.04]], "O": [[10.95, 7.11, 4.96], [0.19, 1.34, 2.49], [1.73, 8.15, 3.36], [1.37, 3.4, 9.88], [8.75, 11.11, 9.59], [3.51, 4.92, 0.11], [2.18, 0.84, 5.03], [2.37, 3.3, 1.77], [3.81, 6.76, 5.04], [0.93, 0.77, 8.93], [8.52, 0.52, 6.58], [8.17, 3.19, 6.41], [5.9, 5.0, 7.13], [1.49, 5.71, 3.3], [7.84, 5.78, 2.49], [4.19, 6.67, 2.4], [4.18, 9.26, 4.51], [5.0, 9.38, 1.68], [0.18, 10.52, 4.16], [10.11, 2.26, 0.28], [0.04, 7.12, 7.73], [4.35, 9.8, 7.16], [5.53, 4.56, 1.39], [3.89, 3.56, 5.67], [7.01, 7.16, 8.72], [1.32, 6.16, 10.11], [1.79, 5.7, 6.37], [9.4, 7.25, 9.99], [6.77, 8.06, 3.44], [4.39, 7.32, 7.43], [8.63, 5.14, 8.16], [5.19, 1.19, 8.8], [10.4, 3.14, 8.2], [7.68, 6.79, 5.89], [3.5, 10.9, 10.83], [1.54, 2.81, 6.96], [0.2, 7.08, 1.3], [0.45, 8.81, 10.02], [2.03, 8.69, 6.09], [9.65, 8.04, 2.96], [8.68, 0.52, 1.77], [3.44, 4.65, 8.53], [10.18, 1.97, 4.69], [6.37, 0.76, 0.36], [10.65, 4.09, 2.34], [7.82, 2.14, 3.89], [5.63, 7.03, 11.0], [7.84, 2.66, 9.37], [6.99, 9.84, 7.55], [9.75, 9.32, 7.78], [2.72, 8.33, 0.32], [7.67, 8.16, 0.72], [4.19, 2.37, 10.93], [2.49, 10.57, 2.33], [1.3, 3.1, 4.34], [4.88, 2.22, 2.46], [5.66, 9.6, 10.14], [7.8, 2.94, 1.42], [7.89, 5.26, 10.97], [6.29, 10.88, 3.71]], "Pb": [[6.16, 5.85, 4.17], [10.5, 10.19, 1.95], [2.17, 10.12, 8.75], [9.13, 8.57, 5.31], [10.31, 4.79, 11.04], [1.44, 1.57, 0.52], [5.44, 3.7, 9.35], [5.71, 0.44, 6.63], [11.08, 4.44, 5.9]], "Zr": [[3.79, 5.29, 6.68], [5.61, 8.7, 8.4], [6.55, 1.27, 2.52], [2.16, 9.99, 4.2], [8.41, 1.34, 10.88], [9.55, 2.37, 2.53]]}}, "density": {"method": "The volume that VASP's r²SCAN+rVV10 gave after the learned potential's quench.", "known_error": "It was 4% from the measured density (root mean square) in 45 oxide glasses and dense films.", "g_per_cm3": 5.15}, "thermal_conductivity": {"method": "Calculated by the harmonic theory of Allen and Feldman, in r²SCAN+rVV10 without spin, by our plane-wave PAW DFT code. That relaxed the cell's atoms again at its volume, to 0.003 eV/Å, and found its force constants by perturbation theory, at 500 eV and Γ. They were interpolated to 4×4×4 wavevectors, with the long-ranged forces of the Born charges. A mode's diffusivity sums its couplings to the others by the heat flux, and we gave that sum's delta function a Gaussian's standard deviation of 1.2 meV, which is four spacings of the lower half of the modes. The modes have Bose–Einstein statistics, and the structure is frozen at every temperature. Anharmonicity, the long free paths of sound waves, any electrons' heat and a film's interfaces are left out.", "known_error": "It usually reads low, and it failed its check on films. For about 55 bulk oxide glasses at room temperature, it gave a median 0.8 of the measured value, and 0.65 to 1.1 for eight in ten. About a quarter of those were measured as diffusivities, which we multiplied by our own heat capacities. For 19 oxide and nitride films the median was 0.8 too, but that range was 0.5 to 1.6, and it predicted the changes between one laboratory's films no better than assuming none. In–Zn and In–Ga–Zn oxides read 0.45 to 0.75, and no oxide of Hf or Zr could be checked. Other temperatures are nearly unchecked, and the cold values can be much lower still, as Si₃N₄'s was at 100 K.", "at_300_k_w_per_m_k": 0.704, "along_x_y_and_z_at_300_k_w_per_m_k": [0.701, 0.677, 0.733], "by_temperature_w_per_m_k": {"100 K": 0.35, "150 K": 0.489, "200 K": 0.586, "250 K": 0.655, "300 K": 0.704, "400 K": 0.766, "500 K": 0.802, "600 K": 0.823}}, "dielectric_response": {"method": "Perturbation theory in r²SCAN+rVV10 by our DFT code, on a shifted 2×2×2 mesh, with the ions' part from the harmonic modes at Γ. One soft mode can dominate that part in a cell.", "known_error": "These weren't themselves checked against measurements. In 356 oxide cells both constants were a median 2% above those of a method in VASP, whose static constant erred by about 25% against measured oxides. That one was 1.6 to 1.8 times too high for five of nine films with much La or Zr, and only 0.4 to 0.6 of the four highest measured constants, those of Nb₂O₅, SrTa₂O₆, LaLuO₃ and a bismuth borate.", "electronic_dielectric_constant": 3.57, "static_dielectric_constant": 15.2, "mean_born_charges_e": {"Al": 2.81, "Ge": 3.41, "O": -2.1, "Pb": 3.02, "Zr": 4.6}}, "run_times": ["r²SCAN+rVV10 relaxation, perturbation theory with a field and Allen–Feldman sums in our DFT code (99 atoms): 466 s on 16 vCPUs (AMD EPYC)."]}